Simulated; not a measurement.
{"formula": "NbPt9Al2", "space_group": "P4/mmm", "property": "optical response and colour of a metal", "method": {"name": "r²SCAN", "program": "dft", "known_error": "In our tests on 21 metals, its reflectance near 633 nm missed the measured one by 4 percentage points in the median, but by 19 to 28 in copper, TiN and AuAl₂, and in an earlier test by 38 in VN."}, "notes": ["The spectrum is that of independent particles, without local fields or spin–orbit coupling. The free electrons' damping isn't calculated, but taken as 0.1 eV. The transitions between bands are smeared by 0.1 eV, and their lifetimes, which would smooth peaks and dips, are left out.", "A reflectance is a flat surface's at normal incidence, and the colour is that of its mirror reflection in daylight. They and ε are means over polarisations. The film is free-standing and has that mean ε, and the sunlight is AM1.5G. The sphere is far smaller than the wavelength, and a value for a range is a mean over photon energy.", "The lowest plasmon is taken as the first energy at which ε₁ rises through zero with an ε₂ under 2, or under 5 if that zero is sharp."], "values": {"unscreened_plasma_energy_of_free_electrons_eV": 2.93, "polarisation_of_plasmon_and_onset": "none, as they are those of the mean ε", "lowest_plasmon_eV": null, "interband_onset_eV": null, "reflectance_percent": {"450 nm": 62, "550 nm": 62, "633 nm": 60, "650 nm": 59}, "permittivity_at_633_nm": {"ε1": 14, "ε2": 38}, "interband_ε2": {"0.5 eV": 28, "0.75 eV": 33, "1 eV": 32, "1.25 eV": 37, "1.5 eV": 34, "2 eV": 38, "3 eV": 21, "5 eV": 6.7}, "colour_CIELAB": {"L*": 83, "a*": -2, "b*": 0, "C*": 2}, "sunlight_absorbed_by_an_opaque_piece_percent": 41, "daylight_through_a_10_nm_film_percent": 10, "width_of_hyperbolic_range_eV": 0.0, "absorption_of_a_small_sphere_in_water_um2_per_um3": {"400 to 700 nm": 8.5, "700 to 1350 nm": 2.7}, "mean_interband_ε2_from_800_to_2500_nm": 33}, "structure": {"cell": {"a": 3.927, "c": 11.72}, "sites": [["Nb", "1a", 0, 0, 0], ["Pt", "1c", 0.5, 0.5, 0], ["Pt", "2e", 0, 0.5, 0.5], ["Pt", "2h", 0.5, 0.5, 0.3339], ["Pt", "4i", 0, 0.5, 0.167], ["Al", "2g", 0, 0, 0.3418]], "relaxed_in": "r²SCAN", "starting_structure": "a calculated one from the Alexandria database"}, "ground_state": {"method": "r²SCAN", "program": "dft", "energy_above_hull_meV_per_atom": 0, "magnetic_order": "none"}, "notes_on_the_results": {"notes": ["The free electrons' plasma energy is 2.93 eV (2.9 across c and 3.0 along c). The mean ε₁ first rises through zero at 0.39 eV, but with an ε₂ of 40 that is too damped to count as a plasmon. The mean ε has no plasmon up to 24 eV.", "Up to 8 eV, the mean ε₂ of the transitions between bands has a local peak of 39 at 2.2 eV. It is already over 1 at 0.3 eV, the lowest energy that is looked at, so no onset is given.", "The absorption of a small sphere of it in water has no strong, clear peak between 0.5 and 5 eV, but rises to 79 μm² per μm³ by 5 eV. The sphere's plasmon needs ε₁ near −3.5 and a small ε₂.", "From 6.55 eV to 6.85 eV, ε₁ is negative for one polarisation and positive for another, and that is the widest of several such stretches. But to count as hyperbolic it has to be larger in size than ε₂ in both, and no such range is 0.05 eV wide. Within that stretch it comes nearest at 6.64 eV, where ε is 0.28 + 6.2i across c and −0.23 + 6.2i along c."]}, "run_times": {"this_property": ["r²SCAN single point with independent-particle optics (12 atoms, 324 k-points, 162-point k-mesh for the optics, 199 bands, k·p interpolation between the k-points): 2.3 min on 4 vCPUs (AMD EPYC)."]}}